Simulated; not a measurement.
{"formula": "Y4Pd12Ga", "space_group": "Im-3m", "property": "orbital make-up of the electronic states", "method": {"name": "r²SCAN, with Löwdin's projections of the states", "program": "our DFT code", "known_error": "In our tests on 61 crystals, our DFT code and VASP agreed within 0.05 eV on a centre and 1 point on a share nine times in ten, but another choice of orbitals often changes a share by 10 to 60% of itself, and typically moves a centre by 0.1 eV, or by 0.3 for an early metal's d and 0.7 for a metal's p."}, "notes": ["Our DFT code projects the states on free atoms' orbitals, made orthogonal by Löwdin's method, and our own script averages over energy, so counts and shares are approximate.", "A shell's centre is the mean energy of the middle 80% of its filled states, over all its element's atoms, and its marks are the means around their 10% and 90% points. Its count includes its share of the bonds, so a formally empty shell has one too.", "Energies are from the Fermi level, and states are counted down to −12 eV, or −17 for Y 4d, Ga 4s and Ga 4p. A shell may have gaps between its marks, so its centre is a mean and needn't be a level. Weight in a distant band can pull a mark far out, and the centre too.", "Densities of states are of both spins, and are converged to about 5%, except beside narrow peaks and in dips. Those at the Fermi level are averaged over about 0.1 eV, so beside a steep edge they take in its tail.", "The rest of the states lies in shells that aren't named, such as most elements' outer s, or in no orbital, as between the atoms. Most metals' empty p shells aren't projected on, so their neighbours' counts and shares take in part of that weight.", "The d shell of Y is wide enough to take in part of the neighbours' states, so its weight in the filled states and at the Fermi level can be too high."], "values": {"filled_shells": {"Y 4d": {"electrons_per_atom": 1.9, "centre_eV": -3.11, "lower_mark_eV": -4.9, "upper_mark_eV": -0.9}, "Pd 4d": {"electrons_per_atom": 9.3, "centre_eV": -3.2, "lower_mark_eV": -4.7, "upper_mark_eV": -1.6}, "Ga 4s": {"electrons_per_atom": 1.1, "centre_eV": -7.58, "lower_mark_eV": -8.4, "upper_mark_eV": -2.4}, "Ga 4p": {"electrons_per_atom": 2.2, "centre_eV": -3.71, "lower_mark_eV": -5.5, "upper_mark_eV": -0.9}}, "states_at_the_fermi_level_per_eV_per_atom": 0.13, "mean_states_per_eV_per_atom_in_ranges_from_the_fermi_level": {"−1.5 to 0 eV": 0.52, "−0.3 to 0 eV": 0.16, "0 to 0.3 eV": 0.16, "0 to 1.5 eV": 0.43}, "shares_at_the_fermi_level_percent": {"Pd 4d": 25, "Y 4d": 22, "Ga 4p": 12, "Ga 4s": 2, "the rest": 39}, "states_at_the_fermi_level_per_eV_per_atom_of_its_element": {"Y 4d": 0.13, "Pd 4d": 0.047, "Ga 4s": 0.036, "Ga 4p": 0.28}}, "structure": {"cell": {"a": 8.392}, "sites": [["Y", "8c", 0.25, 0.25, 0.25], ["Pd", "12d", 0.25, 0, 0.5], ["Pd", "12e", 0.2859, 0, 0], ["Ga", "2a", 0, 0, 0]], "relaxed_in": "r²SCAN", "starting_structure": "a calculated one from the Alexandria database"}, "ground_state": {"method": "r²SCAN", "program": "our DFT code", "energy_above_hull_meV_per_atom": 0, "magnetic_order": "none"}, "notes_on_the_results": {"notes": ["Within 1.5 eV of the Fermi level the density of states, per eV and atom and averaged over about 0.1 eV, is highest (1.25) at −1.25 eV. Within 1.5 eV of the Fermi level it is lowest (0.13) at +0.05 eV."]}, "run_times": {"this_property": ["Our DFT code, r²SCAN single point with density of states (17 atoms, 6×6×6 k-mesh, 11×11×11 k-mesh for the density of states): 19 s on 16 vCPUs (AMD EPYC)."]}}